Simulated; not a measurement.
{"formula": "BiMgTaO5", "space_group": "P2_1/c", "property": "orbital make-up of the electronic states", "method": {"name": "r²SCAN, with Löwdin's projections of the states", "program": "our DFT code", "known_error": "In our tests on 61 crystals, our DFT code and VASP agreed within 0.05 eV on a centre and 1 point on a share nine times in ten, but another choice of orbitals often changes a share by 10 to 60% of itself, and typically moves a centre by 0.1 eV, or by 0.3 for an early metal's d and 0.7 for a metal's p."}, "notes": ["Our DFT code projects the states on free atoms' orbitals, made orthogonal by Löwdin's method, and our own script averages over energy, so counts and shares are approximate.", "A shell's centre is the mean energy of the middle 80% of its filled states, over all its element's atoms, and its marks are the means around their 10% and 90% points. Its count includes its share of the bonds, so a formally empty shell has one too.", "What a shell has below the lowest energy that is counted, as in the 2s bands of N, O and F, is left out, so its count can be short.", "Energies are from the valence-band top, and states are counted down to −12 eV, or −17 for Bi 6s. A shell may have gaps between its marks, so its centre is a mean and needn't be a level. Weight in a distant band can pull a mark far out, and the centre too.", "The shares of the highest filled and the lowest empty state are means over any states that are degenerate with them. Those within 0.3 eV can differ, since a flatter band nearby can outweigh that state.", "The rest of the states lies in shells that aren't named, such as most elements' outer s, or in no orbital, as between the atoms. Most metals' empty p shells aren't projected on, so their neighbours' counts and shares take in part of that weight.", "These states are calculated without spin–orbit coupling, which would split Bi 6p and Ta 5d.", "The remaining notes are on the crystal's structure and ground state.", "With spin–orbit coupling a gap in r²SCAN is usually too narrow, so it needn't be nearer the real one than the gap without."], "caution": "The crystal's structure or ground state is in some doubt; see the notes after the results.", "structure": {"cell": {"a": 5.346, "b": 11.877, "c": 8.242, "beta": 112.66}, "sites": [["Bi", "4e", 0.0598, 0.0937, 0.1671], ["Mg", "4e", 0.4507, 0.0783, 0.8301], ["Ta", "4e", 0.1843, 0.6427, 0.9691], ["O", "4e", 0.1704, 0.1762, 0.6514], ["O", "4e", 0.2208, 0.5632, 0.173], ["O", "4e", 0.2396, 0.0244, 0.9845], ["O", "4e", 0.3041, 0.5601, 0.8182], ["O", "4e", 0.3257, 0.7127, 0.5194]], "relaxed_in": "r²SCAN", "starting_structure": "a calculated one from the Materials Project"}, "values": {"filled_shells": {"Bi 6s": {"electrons_per_atom": 1.7, "centre_eV": -7.74, "lower_mark_eV": -9.4, "upper_mark_eV": -0.6}, "Bi 6p": {"electrons_per_atom": 1.3, "centre_eV": -3.29, "lower_mark_eV": -4.7, "upper_mark_eV": -0.9}, "Ta 5d": {"electrons_per_atom": 2.5, "centre_eV": -3.33, "lower_mark_eV": -4.5, "upper_mark_eV": -1.8}, "O 2p": {"electrons_per_atom": 5.0, "centre_eV": -2.28, "lower_mark_eV": -4.2, "upper_mark_eV": -0.8}}, "shares_within_0.3_eV_of_the_valence_band_top_percent": {"O 2p": 74, "Bi 6s": 13, "Bi 6p": 8, "Ta 5d": 2, "the rest": 2}, "shares_within_0.3_eV_of_the_conduction_band_bottom_percent": {"Bi 6p": 51, "O 2p": 13, "Ta 5d": 12, "Bi 6s": 1, "the rest": 22}, "shares_of_the_highest_filled_state_percent": {"O 2p": 76, "Bi 6s": 13, "Bi 6p": 7, "Ta 5d": 2, "the rest": 2}, "shares_of_the_lowest_empty_state_percent": {"Bi 6p": 55, "O 2p": 13, "Ta 5d": 11, "the rest": 21}}, "ground_state": {"method": "r²SCAN", "program": "our DFT code", "energy_above_hull_meV_per_atom": 90, "magnetic_order": "none"}, "notes_on_the_results": {"notes": ["The remaining notes are on the crystal's structure and ground state.", "Another structure of this formula, one from the Materials Project in space group Pbca, lies 50 meV per atom below the crystal.", "The ground state's band edges weren't searched for again with spin–orbit coupling, so its gap with that may be too wide.", "Without spin–orbit coupling, a wide gap in r²SCAN of an oxide of Bi is typically within about 10% of the measured edge of absorption."]}, "run_times": {"this_property": ["Our DFT code, r²SCAN single point with density of states (32 atoms, 60 k-points, 440-point k-mesh for the density of states): 96 s on 16 vCPUs (Intel Xeon)."]}}